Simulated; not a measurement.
{"material": "amorphous Ge₃₁Sb₁₆As₁₁Se₄₂", "family": "infrared chalcogenide glasses", "design": {"base": "Se", "second": "Ge", "second_percent": 31, "third": "Sb", "third_percent": 16, "fourth": "As", "fourth_percent": 11}, "nominal_atomic_percent": {"As": 11.0, "Ge": 31.0, "Sb": 16.0, "Se": 42.0}, "method": "One cell of this glass, which learned potentials quenched from the melt and DFT then relaxed. One cell's values scatter about the glass's. The melts were cooled under a load, which was chosen to bring six trial glasses near their measured densities. So fast a quench leaves more disorder than a real glass has, and the composition may really crystallise or unmix. VASP then calculated the cells in r²SCAN+rVV10 at one k-point, without spin. A cell counts as relaxed if no force is over 0.15 eV/Å. A learned potential proposes how the ions follow a strain or a field, and directions in which it slides are pinned. That can leave one cell's modulus a fifth too high. The moduli are Voigt's averages, an upper bound. Neighbours are counted within 0.4 Å of the sum of their covalent radii but not across four-membered rings, and their means are over the atoms. The mean bond length averages each kind of bond's median. The formation energy is from the elements' crystals and molecules, whose runs had their own cutoff and k-meshes, with no correction. The electrons' responses are plain r²SCAN's. The spectrum is of independent electrons on a finer mesh, with the empty bands raised by HSE06's shift. Tauc's line is fitted where α is 100,000 to 400,000 per cm. The index is at 1550 nm, from that spectrum alone. The index leaves out the defects' absorption, below the Tauc gap or under 0.25 eV in r²SCAN. A nearly gapless cell's index can be a fifth from the others'.", "check_against_measurements": {"summary": "Against measurements on chalcogenide films and glasses, this method's mean error, and its root-mean-square error in a change, were: density 3% low and 4% (32 cases, and 1 with no value); Young's modulus 14% low and 20% (32 cases); index 7% high and 11% (18 cases); dielectric constant κ 4% high and 24% (8 cases, and 2 with no value); Tauc gap 22% low and 29% (27 cases). Over amorphous materials of all sorts, they were 1% high and 2% for 50 bond lengths, and 1% high and 13% for 53 coordination numbers. Between like materials the Tauc gap did no better than predicting no change. There were too few cases to judge dielectric constant κ. No formation energy or thermal conductivity was compared.", "properties": {"density": {"bar": "met", "least_change_taken_as_resolved": "10%"}, "Young's modulus": {"bar": "missed, with an error in a change of 20%, against a bar of 13% and 44% for predicting no change", "least_change_taken_as_resolved": "22%"}, "refractive index": {"bar": "missed, with an error in a change of 11%, against a bar of 3.5% and 22% for predicting no change", "least_change_taken_as_resolved": "13%"}, "mean bond length": {"bar": "missed, with an error in a change of 2.7% among films, against a bar of 2% and 22% for predicting no change", "least_change_taken_as_resolved": "4%"}, "mean coordination number": {"bar": "missed, with an error in a change of 13% (15% among films), against a bar of 10% and 69% for predicting no change", "least_change_taken_as_resolved": "17%"}}, "failed": {"Tauc gap, between like materials": "an error in a change of 29%, against a bar of 9% and 24% for predicting no change"}}, "atoms_in_the_cell": {"As": 11, "Ge": 32, "Sb": 17, "Se": 43}, "density_g_per_cm3": 4.984, "youngs_modulus_gpa": 26.762, "mean_coordination": 2.932, "mean_bond_length_angstrom": 2.531, "formation_energy_ev_per_atom": -0.084, "bulk_modulus_gpa": 20.528, "shear_modulus_gpa": 10.432, "failures": [], "structure_from_the_learned_potential": {"cubic_cell_side_angstrom": 14.161, "positions_angstrom": {"As": [[9.307, 9.721, 5.362], [8.911, 13.212, 13.571], [9.356, 9.412, 13.231], [5.153, 1.771, 4.666], [2.241, 4.607, 12.455], [11.663, 10.241, 13.725], [10.024, 12.97, 8.899], [8.801, 3.48, 5.524], [10.94, 10.984, 10.106], [1.277, 3.931, 9.18], [12.602, 3.698, 12.249]], "Ge": [[9.742, 9.868, 2.945], [10.858, 12.338, 0.61], [1.894, 0.058, 7.872], [2.489, 5.607, 0.543], [3.877, 11.09, 8.676], [13.082, 3.705, 9.86], [9.205, 8.06, 11.16], [0.716, 2.603, 1.363], [11.765, 9.042, 1.733], [14.054, 12.678, 8.543], [3.606, 12.134, 13.43], [11.84, 12.637, 7.301], [2.756, 11.76, 1.621], [7.638, 1.498, 4.712], [4.649, 3.395, 6.565], [6.823, 4.852, 6.243], [5.904, 5.128, 13.712], [14.05, 9.137, 2.914], [0.848, 3.361, 6.798], [4.568, 3.782, 12.079], [4.987, 2.425, 2.23], [6.182, 13.429, 6.743], [6.152, 13.219, 10.214], [11.594, 2.019, 6.855], [3.214, 0.458, 13.339], [2.839, 1.378, 1.473], [1.42, 9.222, 13.704], [8.586, 4.87, 11.786], [7.172, 11.835, 0.546], [4.547, 13.286, 4.801], [0.529, 2.802, 13.07], [11.508, 0.049, 10.454]], "Sb": [[1.258, 6.568, 8.647], [2.318, 7.109, 11.284], [7.105, 1.43, 0.759], [2.667, 7.005, 4.778], [11.352, 5.398, 8.704], [6.884, 6.753, 10.726], [7.337, 9.473, 1.818], [12.611, 1.511, 2.352], [11.765, 10.093, 6.443], [10.746, 1.674, 12.543], [6.163, 8.515, 6.055], [3.868, 1.988, 8.901], [10.002, 7.149, 5.787], [8.697, 11.407, 11.572], [1.311, 9.977, 5.99], [5.954, 10.676, 4.114], [11.743, 5.571, 2.806]], "Se": [[6.412, 11.524, 8.218], [8.798, 1.653, 2.667], [0.232, 7.393, 5.553], [5.01, 4.435, 9.889], [4.643, 4.897, 1.647], [0.067, 7.783, 12.416], [11.761, 0.101, 5.509], [1.415, 0.98, 11.862], [3.701, 8.071, 6.935], [6.095, 6.397, 4.512], [1.083, 1.226, 5.849], [9.48, 2.653, 7.686], [10.274, 12.234, 2.898], [8.162, 4.601, 0.025], [3.51, 10.175, 3.267], [0.822, 4.894, 2.058], [8.858, 2.677, 10.939], [5.818, 7.374, 13.011], [2.634, 4.381, 5.376], [6.334, 1.066, 8.446], [12.638, 14.003, 0.304], [9.289, 6.282, 3.447], [2.903, 12.386, 6.583], [3.683, 13.04, 10.187], [11.579, 6.922, 0.653], [5.159, 1.454, 12.326], [12.988, 7.331, 9.153], [10.675, 6.103, 11.396], [2.287, 10.686, 12.046], [5.693, 11.151, 12.907], [5.821, 13.471, 1.703], [8.149, 6.316, 7.626], [2.024, 13.72, 2.788], [8.308, 13.614, 5.716], [12.851, 1.473, 8.886], [2.953, 7.909, 0.896], [11.32, 3.499, 1.247], [13.417, 11.039, 4.525], [0.506, 10.32, 8.461], [12.73, 4.036, 6.112], [13.378, 12.749, 10.877], [9.511, 9.247, 9.087], [0.495, 10.896, 1.066]]}}, "structure_relaxed_by_dft": {"cubic_cell_side_angstrom": 14.211, "positions_angstrom": {"As": [[9.502, 9.715, 5.266], [8.809, 13.196, 13.602], [9.422, 9.283, 13.251], [5.04, 1.308, 4.803], [2.222, 4.837, 12.451], [11.677, 10.272, 13.711], [10.053, 13.042, 8.985], [8.576, 3.37, 5.793], [10.879, 11.123, 10.333], [1.257, 3.84, 9.151], [12.62, 3.68, 12.31]], "Ge": [[9.78, 9.893, 2.835], [10.847, 12.398, 0.521], [1.792, 0.051, 8.127], [2.543, 5.945, 0.423], [3.845, 11.126, 8.948], [13.128, 3.686, 9.908], [9.334, 8.094, 11.02], [0.917, 2.869, 1.366], [11.823, 9.05, 1.671], [14.102, 12.579, 8.674], [3.445, 12.374, 13.764], [11.881, 12.642, 7.38], [2.692, 11.891, 1.949], [7.541, 1.32, 4.92], [4.593, 3.17, 6.433], [6.692, 4.773, 6.836], [5.852, 5.565, 13.505], [14.161, 9.159, 2.805], [0.824, 3.178, 6.784], [4.571, 4.0, 12.045], [4.954, 2.786, 2.765], [6.196, 13.208, 6.855], [6.186, 13.332, 10.34], [11.607, 1.922, 6.919], [3.292, 0.667, 13.539], [3.014, 1.593, 1.636], [1.235, 9.576, 13.53], [8.625, 4.963, 11.716], [7.055, 11.882, 0.651], [4.52, 12.998, 4.994], [0.58, 2.96, 13.136], [11.569, 0.074, 10.532]], "Sb": [[1.22, 6.435, 8.503], [2.17, 7.275, 11.144], [6.836, 1.518, 1.13], [3.167, 6.972, 4.68], [11.29, 5.228, 8.64], [7.07, 6.747, 10.328], [7.346, 9.406, 1.761], [12.904, 1.5, 2.268], [11.939, 10.119, 6.402], [10.78, 1.673, 12.65], [6.405, 8.342, 6.303], [3.927, 2.078, 8.838], [10.401, 7.19, 5.492], [8.572, 11.314, 11.727], [1.512, 9.856, 6.091], [5.875, 10.305, 4.158], [11.794, 5.485, 2.675]], "Se": [[6.397, 11.419, 8.486], [8.719, 1.573, 2.875], [0.613, 7.409, 5.372], [5.016, 4.494, 9.775], [4.702, 5.519, 1.372], [14.146, 8.107, 12.147], [11.728, 0.005, 5.551], [1.436, 1.071, 12.059], [3.892, 7.887, 7.05], [6.293, 6.234, 4.791], [0.951, 0.984, 5.999], [9.492, 2.453, 7.825], [10.372, 12.238, 2.84], [8.105, 5.052, 14.063], [3.462, 9.474, 3.592], [0.935, 5.213, 2.013], [8.851, 2.73, 11.032], [5.74, 7.649, 12.374], [2.559, 4.202, 5.472], [6.333, 0.954, 8.42], [12.665, 14.093, 0.166], [9.355, 6.155, 3.358], [2.878, 12.412, 6.853], [3.731, 13.199, 10.291], [11.732, 6.926, 0.55], [5.171, 1.706, 12.407], [12.942, 7.207, 8.732], [10.768, 6.103, 11.281], [2.192, 11.153, 12.062], [5.525, 11.408, 13.042], [5.794, 13.464, 1.948], [8.798, 6.511, 7.436], [1.715, 14.068, 2.684], [8.331, 13.467, 5.86], [12.902, 1.435, 8.959], [2.947, 8.278, 0.372], [11.265, 3.345, 1.291], [13.684, 11.013, 4.555], [0.403, 10.209, 8.572], [12.735, 3.911, 6.1], [13.44, 12.872, 11.018], [9.804, 9.374, 9.021], [0.387, 11.03, 1.074]]}}, "run_times": ["melt and quench on a learned NEP in LAMMPS, and an anneal on PET-MAD-S 1.6, 6 runs (97 to 103 atoms): 736 to 788 s each on 4 vCPUs (Intel Xeon).", "r²SCAN+rVV10 relaxation in VASP, 6 runs (97 to 103 atoms): 509 to 2,300 s each on 16 vCPUs (AMD EPYC, Intel Xeon).", "r²SCAN response to a field in VASP, 3 runs (97 to 103 atoms): 1,196 to 4,257 s each on 16 vCPUs (AMD EPYC, Intel Xeon).", "r²SCAN+rVV10 force constants in VASP, 2 runs (97 to 103 atoms): 572 to 884 s each on 16 vCPUs (AMD EPYC, Intel Xeon).", "r²SCAN+rVV10 elastic constants in VASP, 6 runs (97 to 103 atoms): 656 to 1,588 s each on 16 vCPUs (AMD EPYC, Intel Xeon).", "HSE06 levels in VASP, 4 runs (97 to 103 atoms): 112 to 195 s each on 16 vCPUs (AMD EPYC, Intel Xeon).", "r²SCAN optical spectrum in VASP, 4 runs (97 to 103 atoms): 337 to 695 s each on 16 vCPUs (AMD EPYC, Intel Xeon).", "r²SCAN response to a field in VASP, with no result: 9,620 s on 16 vCPUs (AMD EPYC)."]}